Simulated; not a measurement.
{"formula": "TiSiO4", "space_group": "F-43m", "property": "surface energy and band edges", "of": {"face": "(1 0 0)", "terminations": ["half a plane of O, with Si at 0.93 Å beneath it as cut", "half a plane of O, with Ti at 1.04 Å beneath it as cut"]}, "method": {"name": "r²SCAN on a slab, with HSE06 for the band edges that are marked so", "program": "dft", "known_error": "In our tests on ten faces, ionisation energies were on average 0.4 eV off in HSE06 and 0.8 in r²SCAN, and up to 1.1 and 1.7 too low (MgO), and seven faces' affinities 0.3 and 0.4 eV off on average, and up to 0.9 and 1.2; the surface energy is untested."}, "notes": ["The band edges are the crystal's own, and leave out the face's states in the gap, which either side may hold.", "The cut leaves half of one plane on each side, and a face that ends in a whole plane can have very different values.", "The cut breaks 3.2 Si–O (1.62 Å) and 3.2 Ti–O (1.80 Å) bonds per nm², for the two new faces together.", "The slab's two sides differ, so its energy and stress are their means, and any pair of numbers is in the order of the terminations.", "The slab is bare and stoichiometric. A learned potential (PET-OMat) chose its cut and starting positions, from which r²SCAN relaxed it, with its middle held. A reconstruction may have been missed.", "The remaining notes are on the crystal's structure and ground state.", "In a wide-gap oxide of Ti, V, Nb, Ta, Mo or W, the gap in r²SCAN is typically 0 to 15% below the measured edge of absorption, by our tests."], "caution": "Some of these results are doubtful; see the notes after them.", "structure": {"cell": {"a": 7.89}, "sites": [["Ti", "4a", 0, 0, 0], ["Si", "4c", 0.25, 0.25, 0.25], ["O", "16e", 0.1316, 0.1316, 0.1316]], "relaxed_in": "r²SCAN", "starting_structure": "a calculated one from the Alexandria database", "slab": {"atoms": 72, "thickness_A": 23.7, "surface_cell": {"a": 7.89, "b": 7.89, "gamma": 90.0}}}, "values": {"mean_surface_energy_J_per_m2": 0.46, "ionisation_energy_eV": [8.17, 7.74], "electron_affinity_eV": [3.59, 3.16], "ionisation_energy_hse06_eV": [8.96, 8.53], "electron_affinity_hse06_eV": [3.1, 2.67], "empty_surface_states_below_conduction_bottom_eV": 0.73, "mean_tensile_surface_stress_averaged_over_directions_N_per_m": 1.9, "outer_atoms_move_out_from_slab_middle_A": [{"O": {"least": -3.15, "greatest": -0.82}}, {"O": {"least": -3.2, "greatest": -0.76}}]}, "ground_state": {"method": "r²SCAN", "program": "dft", "energy_above_hull_meV_per_atom": 85, "magnetic_order": "none"}, "notes_on_the_results": {"notes": ["Relaxing forms new Si–O bonds of 1.68 Å in place of severed ones, and doubles the face's cell.", "It moves O atoms by up to 4.3 Å, so the values are of a face that has rearranged, and may no longer end as it was cut."]}, "run_times": {"this_property": ["The learned potential PET-OMat, first guess at the structure, which DFT may not use (6 atoms): 10 s on 4 vCPUs (Intel Xeon).", "The learned potential PET-OMat, screening and relaxations of candidate slabs, 3 runs (at most 128 atoms): from 81 s (1 face) to 5.6 min (7 faces) on 16 vCPUs (AMD EPYC), summing to 9.2 min.", "r²SCAN relaxation in a fixed cell, 2 runs (cell with vacuum): 1.9 min (30 atoms, 9 k-points, 9 steps) and 3.3 min (36 atoms, 6 k-points, 12 steps) on 4 vCPUs (Intel Xeon).", "r²SCAN relaxation in a fixed cell (48 atoms, 9 k-points, cell with vacuum, 31 steps): 2.9 min on 16 vCPUs (AMD EPYC).", "r²SCAN single point, 6 runs: from 5 s (6 atoms, 108 k-points) to 90 s (36 atoms, 18 k-points, cell with vacuum) on 4 vCPUs (AMD EPYC), summing to 3.0 min.", "r²SCAN relaxation in a fixed cell, 3 runs (cell with vacuum): from 25 s (42 atoms, 9 k-points, 7 steps) to 67 s (72 atoms, 9 k-points, 6 steps) on 16 vCPUs (AMD EPYC), summing to 2.6 min.", "r²SCAN single point, 8 runs: from 14 s (42 atoms, 12 k-points, cell with vacuum) to 1.8 min (60 atoms, 60 k-points, cell with vacuum) on 16 vCPUs (AMD EPYC), summing to 5.5 min.", "r²SCAN single point, 3 runs: from 13 s (12 atoms, 72 k-points) to 52 s (36 atoms, 6 k-points, cell with vacuum) on 4 vCPUs (AMD EPYC), summing to 92 s.", "r²SCAN single point with band energies, 3 runs (cell with vacuum): from 41 s (42 atoms, 12 k-points, bands at 22 k-points) to 81 s (72 atoms, 9 k-points, bands at 20 k-points) on 16 vCPUs (AMD EPYC), summing to 3.3 min.", "r²SCAN single point with band energies (6 atoms, 4×4×4 k-mesh, bands at 1 k-point): 5 s on 4 vCPUs (AMD EPYC).", "HSE06 single point (6 atoms, 4×4×4 k-mesh): 5 s on 16 vCPUs (AMD EPYC).", "HSE06 single point, 3 runs (cell with vacuum): from 42 s (30 atoms, 6 k-points) to 57 s (36 atoms, 6 k-points) on 16 vCPUs (AMD EPYC), summing to 2.6 min.", "Together these used 7.7 vCPU-hours.", "These runs were for 3 cuts of its faces together."]}}